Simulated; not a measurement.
{"formula": "InP", "space_group": "P4_2/mnm", "property": "band gap under pressure", "method": {"name": "r²SCAN+rVV10, from cells of slightly less and more volume with the shape and atoms relaxed, at 0 K", "program": "dft", "known_error": "In our tests of r²SCAN on nine mostly stiff crystals without moments, the gap's dE/d ln V was on average 1.0 eV from the measured one and its dE/dP 7 meV per GPa, though a soft crystal's error per GPa can be many times that."}, "notes": ["The remaining notes are on the crystal's structure and ground state.", "The gap in r²SCAN+rVV10 is typically 20 to 30% too narrow, by our tests."], "caution": "Some of these results are doubtful; see the notes after them.", "structure": {"cell": {"a": 7.168, "c": 4.18}, "sites": [["In", "4f", 0.1779, 0.1779, 0], ["P", "4g", 0.182, 0.818, 0]], "relaxed_in": "r²SCAN+rVV10", "starting_structure": "a calculated one from the Alexandria database"}, "values": {"gap_slope_with_pressure_meV_per_GPa": 85.5, "gap_slope_with_log_volume_eV": -5.51, "least_direct_gap_slope_with_log_volume_eV": -5.51, "hydrostatic_bulk_modulus_GPa": 64.4}, "measured": ["Measured on InP (F-43m): bulk modulus 71 GPa (from measured elastic constants).", "Measured on InP (F-43m): bulk modulus 72.5 GPa.", "Measured on InP (F-43m): pressure slope of the gap 84 meV/GPa.", "Measured on InP (F-43m): pressure slope of the gap 91 meV/GPa.", "Measured on InP (F-43m): pressure slope of the gap 87.5 meV/GPa (single crystal, 1.5e+16 carriers per cm³, 298 K, direct gap, n-type, linear coefficient of quadratic fit, photoluminescence)."], "ground_state": {"method": "r²SCAN+rVV10", "program": "dft", "energy_above_hull_meV_per_atom": 79, "band_gap_eV": 1.2, "magnetic_order": "none"}, "notes_on_the_results": {"notes": ["With 2% less and more volume (steps of 0.02 in ln V), and the shape and atoms relaxed, the pressure changes by +1.34 and −1.23 GPa, which is a bulk modulus of 64.4 GPa. Each 1% of volume changes a by 0.39% and c by 0.22%.", "The r²SCAN+rVV10 gap changes by +110 meV when squeezed and by −110 meV when stretched, so dE/d ln V is −5.51 eV and dE/dP is 85.5 meV per GPa.", "The gap stays direct, so the least direct gap has nearly the same slope.", "Its elastic constants didn't settle whether the structure is mechanically stable, and these results are for it with its symmetry kept.", "The remaining notes are on the crystal's structure and ground state.", "The crystal lies 79 meV per atom above another structure of this formula, a measured one (COD 9008852) in space group F-43m."]}, "run_times": {"this_property": ["r²SCAN+rVV10 relaxation in a fixed cell, 5 runs (8 atoms, 180 k-points): from 5 s (1 step) to 9 s (3 steps) on 16 vCPUs (AMD EPYC), summing to 35 s.", "r²SCAN+rVV10 single point with band energies, 3 runs (8 atoms, 48 k-points, bands at 27 k-points): 8 to 9 s each on 4 vCPUs (AMD EPYC), summing to 25 s.", "Together these used 11 vCPU-minutes."]}}